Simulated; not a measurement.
{"formula": "GaI2", "space_group": "C2/m", "property": "spin–orbit splittings at the band edges", "method": {"name": "r²SCAN with spin–orbit coupling", "program": "dft", "known_error": "In our tests on 11 semiconductors with no atom heavier than tellurium, r²SCAN's split-off energies were typically 5% under the measured ones (in Carrier and Wei, arXiv:cond-mat/0403409), while its gaps are usually too narrow, and its spin splittings have had only one test against measurement (Sakano et al., arXiv:1205.3005)."}, "notes": ["The bands, and so the gap, were made self-consistent with spin–orbit coupling, with no atom moved.", "The crystal has an inversion, which with time reversal keeps every level twofold, so no band's spins are split.", "Coordinates of k are in the reciprocal axes of the conventional cell.", "The remaining notes are on the crystal's structure and ground state.", "The gap of a halide in r²SCAN+rVV10 is typically 25 to 35% too narrow, by our tests."], "values": {"r²SCAN_gap_without_the_coupling_eV": 1.85, "r²SCAN_gap_with_the_coupling_eV": 1.76, "valence_top_at": "near k = (0.45, 0.41, −0.47)", "conduction_bottom_at": "near k = (0.5, 0, −0.23)", "valence_spin_splitting_meV": 0, "valence_spin_splitting_coefficient_α_eV_Å": 0, "conduction_spin_splitting_meV": 0, "conduction_spin_splitting_coefficient_α_eV_Å": 0}, "structure": {"cell": {"a": 10.483, "b": 8.873, "c": 5.319, "beta": 99.11}, "sites": [["Ga", "4i", 0.069, 0, 0.3379], ["I", "4g", 0, 0.2221, 0], ["I", "4i", 0.311, 0, 0.4689]], "relaxed_in": "r²SCAN+rVV10", "starting_structure": "a guess, made by putting other elements into another crystal's structure, and relaxing or resizing it with learned potentials"}, "ground_state": {"method": "r²SCAN+rVV10", "program": "dft", "energy_above_hull_meV_per_atom": 0, "magnetic_order": "none"}, "notes_on_the_results": {"notes": ["Without the coupling, neither edge is a threefold level that lies clear of the other bands, so no split-off energy is given."]}, "run_times": {"this_property": ["r²SCAN single point, 2 runs (6 atoms): 10 s (48 k-points) and 20 s (180 k-points) on 4 vCPUs (Intel Xeon).", "r²SCAN single point with band energies, 3 runs (6 atoms, 48 k-points): from 14 s (bands at 45 k-points) to 30 s (bands at 49 k-points) on 4 vCPUs (Intel Xeon), summing to 66 s.", "r²SCAN+SOC single point with band energies (6 atoms, 48 k-points, with a search for the band edges over many further k-points): 4 s on 16 vCPUs (AMD EPYC).", "Together these used 7.5 vCPU-minutes."]}}